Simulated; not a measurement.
{"series": "recombinative desorption, as the reaction changes (crystal: Si; face: (001)-2×1; cover of the other sites: none; site: neighbouring atoms of two dimers in one row; strain: strained by −1.5% in its plane)", "what_changes": "the reaction", "about": "These values are gathered from the members' own records, and the series may have further members that aren't given here. A pair of members is compared in the methods that have both. The methods disagree on it if two put it in opposite orders, each by more than any stated margin, and it's otherwise too close to tell if one is within that margin. Signs are counted likewise. A percentage is null where the mean size is within the margin. Agreement between methods doesn't show that they're right.", "quantities": [{"quantity": "the reaction energy, in eV", "methods_and_checks": ["Plane-wave PAW DFT on slabs in the DFT code, with no zero-point terms. A learned potential proposed the structures, r²SCAN+rVV10 converged them, and any other method is a single point on those. This sort of step missed our check against measurements. Against 6 measured barriers to the desorption of H₂ from Si, Ge and diamond, and of HCl and HBr from Ge, with zero-point terms added and the lowest of our mechanisms for each, r²SCAN+rVV10 was off by 0.33 eV on average (15% of their mean size), and too high in 4. On the same structures the error was 0.34 eV (15%) in HSE06-D3(BJ), 0.43 eV (19%) in rev-vdW-DF2, 0.49 eV (21%) in RPBE. Of 8 differences over 0.3 eV between those cases, r²SCAN+rVV10 had the right sign in 8, and was off by 0.63 eV (39%) on average. Most of the references rest on desorption peaks with an assumed prefactor, and are uncertain by about 15%. The largest misses, on diamond, are each for one mechanism. RPBE has no dispersion term, so can put a state that dispersion binds, as it does a large adsorbed molecule, far too high. The methods' agreement is therefore also counted without it."], "members": [{"member": "Cl* + H* → HCl(g), at neighbouring atoms of two dimers in one row (Si–Cl and Si–H)", "note": "Its own record lists a doubt.", "r²SCAN+rVV10": 2.72, "HSE06-D3(BJ)": 2.6, "rev-vdW-DF2": 2.27, "RPBE": 1.94}, {"member": "H* + H* → H₂(g), at neighbouring atoms of two dimers in one row (Si–H and Si–H)", "note": "Its own record lists a doubt.", "r²SCAN+rVV10": 1.89, "HSE06-D3(BJ)": 1.79, "rev-vdW-DF2": 1.43, "RPBE": 1.29}], "agreement": {"margin": 0.03, "all methods but RPBE": {"on_each_member's_sign": {"agree": 2, "disagree": 0}, "on_each_pair's_order": {"agree": 1, "disagree": 0}}, "all methods": {"on_each_member's_sign": {"agree": 2, "disagree": 0}, "on_each_pair's_order": {"agree": 1, "disagree": 0}}, "HSE06-D3(BJ) against r²SCAN+rVV10": {"on_each_member's_sign": {"agree": 2, "disagree": 0}, "on_each_pair's_order": {"agree": 1, "disagree": 0}, "mean_difference": -0.11, "mean_absolute_difference_as_percent_of_the_mean_size": 4.8, "mean_absolute_difference_in_changes_between_members_as_percent_of_their_mean_size": 2.4}, "rev-vdW-DF2 against r²SCAN+rVV10": {"on_each_member's_sign": {"agree": 2, "disagree": 0}, "on_each_pair's_order": {"agree": 1, "disagree": 0}, "mean_difference": -0.455, "mean_absolute_difference_as_percent_of_the_mean_size": 19.7, "mean_absolute_difference_in_changes_between_members_as_percent_of_their_mean_size": 1.2}, "RPBE against r²SCAN+rVV10": {"on_each_member's_sign": {"agree": 2, "disagree": 0}, "on_each_pair's_order": {"agree": 1, "disagree": 0}, "mean_difference": -0.69, "mean_absolute_difference_as_percent_of_the_mean_size": 29.9, "mean_absolute_difference_in_changes_between_members_as_percent_of_their_mean_size": 21.7}}}]}